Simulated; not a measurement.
{"property": "capture of carriers at a defect's level", "host": "Hf₀.₅Zr₀.₅O₂ in hafnia's polar orthorhombic form, with Hf and Zr in alternate (001) planes", "formula": "HfZrO4", "space_group": "Pc", "defect": "Al on a site of Hf next to Si on a site of Hf", "symbol": "Al_Hf–Si_Hf", "level": "(+2/+1)", "series": ["Capture at the levels of Al_Hf–Si_Hf in Hf₀.₅Zr₀.₅O₂ in hafnia's polar orthorhombic form, with Hf and Zr in alternate (001) planes", "Capture at the (+2/+1) level of Al_Hf in Hf₀.₅Zr₀.₅O₂ in hafnia's polar orthorhombic form, with Hf and Zr in alternate (001) planes, alone and with a neighbouring defect", "Capture at the (+2/+1) level of Si_Hf in Hf₀.₅Zr₀.₅O₂ in hafnia's polar orthorhombic form, with Hf and Zr in alternate (001) planes, alone and with a neighbouring defect"], "method": "Every value is calculated by DFT, and not measured, in our plane-wave PAW DFT code. Each is under its method's name: the screened hybrid HSE06; DD-r²SCAN, which is r²SCAN with a share of 1/ε∞ = 0.205 of unscreened exact exchange; the middle-range hybrid HISS; or plain r²SCAN, whose gap is too narrow. The cell has 144 sites, on r²SCAN's lattice, with one mean-value k-point and smooth cutoffs centred on 510 eV (HSE06 and HISS) and 540 eV (DD-r²SCAN and r²SCAN). Each charge's start came from a search of many sites, shapes and spins in r²SCAN and HSE06, on an earlier build. HSE06 relaxed those starts. To find two states that a downhill path joins, one charge's structure is then given the other charge and relaxed. Each method relaxed both states at those spins, and followed each along the line through the minima, with closed shells kept unpolarised. Lower electronic states were searched for at both minima's structures, and not at the other points. The points take a looser SCF tolerance than the default, which moved a test's energy by under 0.2 meV. Where the carrier leaves its orbital on the defect, the difference of the two curves is extended as a straight line. Levels have Kumagai and Oba's correction (Phys. Rev. B 89, 195205), and count from that method's own band edges. The ions beyond the cell are added, as a second vibration that a point charge displaces, to the relaxation energies, Huang–Rhys factors, light, barriers and cross-sections. Cross-sections follow Alkauskas, Yan and Van de Walle (Phys. Rev. B 90, 075202), on each method's anharmonic curves. All take HSE06's electron–phonon coupling with the bands within 26 meV of the edge, uncorrected for the cell's charge, and a point charge's Sommerfeld factor at HSE06's harmonic mean mass. That analysis is by our own code. There is no spin–orbit coupling, dispersion term, vibrational entropy or narrowing of the gap by vibrations.", "lab_check": {"result": "This kind missed most of the marks that were set before it was compared with measurements. Only its levels passed. The figures are HSE06's, mostly for Si, Ge and GaN, and no gate oxide or silicon nitride was checked.", "levels": "Passed in HSE06 and DD-r²SCAN, and missed in the other two. 55 of 57 were found, and missed by 0.13 eV on average (10% of the gap), and by up to 0.67. DD-r²SCAN's missed by 0.13, HISS's by 0.18 and r²SCAN's by 0.28. Differences within a host missed by 0.14 eV, which is 90% of their mean size, though those over 0.2 eV had the right sign in 93% of pairs. The only three in oxides (Ga₂O₃ and ZnO) were all about 0.4 eV too shallow (34 to 71% of their depth). HSE06's gaps of GaN and AlN are 8% too narrow, and the other hybrids' 5 to 16% too wide. Oxides' gaps may be further off.", "relaxation_energies": "Missed. 20 were too large by 0.17 eV on average (53% of the measured mean), as an offset and not a factor, and the other hybrids' were larger still. In GaN about 0.07 eV of that comes from how the measured ones are defined. Changes within a host were good to 28%, and those over 0.1 eV had the right sign in 96% of pairs. Ten phonon energies were 37% too low, largely as they leave out the ions beyond the cell.", "light": "Missed. All 16 energies were too low, by 0.45 eV on average (17%; DD-r²SCAN's missed by 12% and HISS's by 11%) and by up to 1.3 in ZnO, though changes over 0.2 eV within a host all had the right sign. Ten widths in GaN were within 11% on average, but their order was unreliable.", "cross_sections": "Missed badly. 30 of 44 got a value. The 16 that release under three times their relaxation energy were off by a median factor of 10, and by up to 10⁵. The other 14 were off by a median factor of about 6,000, and by up to 10¹⁰ or more, nearly all too low, as were all 7 at attractive centres.", "barriers": "Missed. The cross-sections' own had a value for only 11, which missed by 0.02 eV on average, or as much as their size. Of the 16 classical barriers on the curves, 8 were under 0.1 eV, and the rest were 0.12 to 2.3 eV. So a high barrier or a small cross-section here doesn't show that the real capture is slow."}, "known_error": "A random sample, of 69 levels of 25 defects, was repeated in HSE06 in a cell about twice as large, at one k-point. In gaps over 2 eV the levels moved by 0.3% of the gap on average, the relaxation energies by 1.5% of their mean and the barriers by 5% of theirs. In narrower gaps those were 1.3%, 7% and 27%, the last mostly in a few cases. Cross-sections typically moved under twofold, but at worst by over 10⁵ (in Ge). By the later, fuller set of those repeats, about one in nine distances between the minima, and one in seven Huang–Rhys factors, moved by 10% or more. Searching 26 crossings in all coordinates changed their barriers by about 20% of their mean, and lowered 5 by over 0.1 eV. In a small cell, VASP's HSE06 repeated 172 sums of the two relaxation energies to 0.3% of their mean in the wider gaps, and to 0.5% in the narrower. In one more it ended in another electronic state, and was 55% higher. A barrier that rests on an extended curve is rough. Searching 61 defects again, with three times the random moves, found a lower state at 7 of their 183 stable charges (4%).", "definitions": "Q is the mass-weighted distance along the straight line from the higher charge's minimum (x = 0) to the lower's (x = 1). A charge's relaxation energy is its energy at the other's structure above its own minimum. Its phonon energy is from the cell's curvature along Q about that minimum, and its Huang–Rhys factor counts the phonons in its relaxation. A barrier on the curves is the least classical energy at which the two states meet, with the carrier at its band's edge. Tunnelling or a crossing off the line can make a real activation energy far lower, and a repulsive centre's field adds to it. Marcus's is (released − λ)²/4λ, for the mean relaxation energy λ, where the two are within twofold. A capture is inverted if it releases more than the final charge's relaxation energy. Light's energies are vertical ones, between the level and that band's edge. They're given where they lie in the gap and both charges keep the carrier on the defect, and don't show that it glows. A width is at half height, for a Gaussian. It takes one vibration along the line for all those in the cell, and so is narrower than they would give wherever soft and stiff ones both take part. A cross-section is for direct capture by many phonons alone, into one final structure, and is the coefficient over √(3kT/m), with the density-of-states mass. It leaves out capture through excited or hydrogen-like states, other vibrations, Auger capture and light, so a real one can be far larger. The carrier is taken to be in its band, though many oxides trap holes by themselves. A host's atom between the sites, with an empty site beside it, has sometimes just swung aside by about 1 Å, with its bonds whole. A small v is a vacancy.", "notes_with_values_in_HSE06_unless_they_name_another_method": ["In this host HSE06 traps a hole with no defect, about 0.35 eV from its band's edge. So a defect binds one only by as much as its level is deeper than that.", "Some of these results are doubtful; see the notes after them."], "band_gap_eV": {"HSE06": 5.62, "DD-r²SCAN": 6.33, "HISS": 6.49, "r²SCAN": 4.47}, "level_above_valence_band_eV": {"HSE06": 0.67, "DD-r²SCAN": 1.04, "HISS": 1.15, "r²SCAN": 0.06}, "distance_between_the_minima_u½Å": {"HSE06": 3.37, "DD-r²SCAN": 3.26, "HISS": 3.31, "r²SCAN": 2.76}, "longest_move_of_an_atom_Å": {"HSE06": 0.28, "DD-r²SCAN": 0.3, "HISS": 0.32, "r²SCAN": 0.22}, "part_of_each_relaxation_energy_from_ions_beyond_the_cell_eV": 0.29, "states": [{"charge": 2, "net_spin_μB": 3, "structure_in_HSE06": "One Al lies 0.35 Å from a 7-fold site of Hf, with 6 O at 1.90 to 1.98 Å. One Si lies 0.36 Å from a 7-fold site of Hf, with 4 O at 1.65 to 1.69 Å. Those two atoms are 4.06 Å apart.", "relaxation_is_a_rough_one_from_an_extended_curve_in": "HSE06, DD-r²SCAN and r²SCAN", "relaxation_energy_eV": {"HSE06": 1.23, "DD-r²SCAN": 1.37, "HISS": 1.54, "r²SCAN": 0.9}, "phonon_energy_meV": {"HSE06": 29, "DD-r²SCAN": 32, "HISS": 34, "r²SCAN": 28}, "Huang_Rhys_factor": {"HSE06": 36.0, "DD-r²SCAN": 38.0, "HISS": 41.0, "r²SCAN": 26.0}}, {"charge": 1, "net_spin_μB": 2, "structure_in_HSE06": "One Al lies 0.33 Å from a 7-fold site of Hf, with 6 O at 1.86 to 2.31 Å. One Si lies 0.32 Å from a 7-fold site of Hf, with 4 O at 1.65 to 1.69 Å. Those two atoms are 4.13 Å apart.", "relaxation_energy_eV": {"HSE06": 1.58, "DD-r²SCAN": 1.6, "HISS": 1.67, "r²SCAN": 1.17}, "phonon_energy_meV": {"HSE06": 33, "DD-r²SCAN": 35, "HISS": 35, "r²SCAN": 35}, "Huang_Rhys_factor": {"HSE06": 43.0, "DD-r²SCAN": 41.0, "HISS": 43.0, "r²SCAN": 29.0}}], "electron_capture": {"reaction": "Al_Hf–Si_Hf(+2) + e⁻ → Al_Hf–Si_Hf(+1)", "centre": "attractive", "energy_released_eV": {"HSE06": 4.94, "DD-r²SCAN": 5.29, "HISS": 5.35, "r²SCAN": 4.41}, "barrier_rests_on_an_extended_curve_in": "HSE06, DD-r²SCAN, HISS and r²SCAN", "barrier_on_the_curves_eV": {"DD-r²SCAN": "over 2.5", "HISS": "over 2.5", "r²SCAN": "over 2.5"}, "Marcus's_barrier_eV": {"HSE06": 2.22, "DD-r²SCAN": 2.44, "HISS": 2.18, "r²SCAN": "over 2.5"}, "emitted_light_eV": {"HSE06": 3.36, "DD-r²SCAN": 3.69, "HISS": 3.68, "r²SCAN": 3.24}, "its_width_at_0_K_eV": {"HSE06": 0.59, "DD-r²SCAN": 0.59, "HISS": 0.6}, "doubts_on_the_cross_section": "In HSE06 the capture releases over three times its relaxation energy, where one vibration gives far too little, and other routes usually take over. The coupling along the line is very weak, as it is where symmetry forbids it, so other vibrations, or a band just past the edge, may carry the capture. An attractive centre often captures much faster through its hydrogen-like states.", "direct_multiphonon_cross_section_at_300_K_cm²": {"HSE06": "under 1e-24", "DD-r²SCAN": "under 1e-24", "HISS": "under 1e-24", "r²SCAN": "under 1e-24"}, "in_HSE06": {"coupling_eV_per_u½Å": 0.0032, "coupling_taken_at": "Al_Hf–Si_Hf(+2)", "Sommerfeld_factor_at_300_K": 18.0}}, "hole_capture": {"reaction": "Al_Hf–Si_Hf(+1) + h⁺ → Al_Hf–Si_Hf(+2)", "centre": "repulsive", "energy_released_eV": {"HSE06": 0.67, "DD-r²SCAN": 1.04, "HISS": 1.15, "r²SCAN": 0.06}, "barrier_rests_on_an_extended_curve_in": "HSE06, DD-r²SCAN, HISS and r²SCAN", "barrier_on_the_curves_eV": {"HSE06": 0.08, "DD-r²SCAN": 0.02, "HISS": 0.04}, "Marcus's_barrier_eV": {"HSE06": 0.1, "DD-r²SCAN": 0.03, "HISS": 0.03, "r²SCAN": 0.23}, "absorbed_light_that_frees_the_carrier_eV": {"HSE06": 2.26, "DD-r²SCAN": 2.64, "HISS": 2.82, "r²SCAN": 1.22}, "direct_multiphonon_cross_section_at_300_K_cm²": {"HSE06": 4.4e-17, "DD-r²SCAN": 3.1e-16, "HISS": 1.9e-16, "r²SCAN": 1e-19}, "its_range_among_the_hybrids_in_decades": 0.8, "in_HSE06": {"coupling_eV_per_u½Å": 0.037, "coupling_taken_at": "Al_Hf–Si_Hf(+2)", "Sommerfeld_factor_at_300_K": 0.016, "coefficient_at_300_K_cm³_per_s": 3.2e-10, "cross_section_cm²": {"150 K": 5.2e-18, "450 K": 1.2e-16}, "its_activation_energy_near_300_K_eV": 0.07}}, "agreement_between_methods": {"the_level_lies": {"in the gap's lower half": "HSE06, DD-r²SCAN, HISS and r²SCAN"}, "the_lower_barrier_on_the_curves_is": {"the hole's": "HSE06, DD-r²SCAN, HISS and r²SCAN"}, "the_electron's_capture_is": {"inverted": "HSE06, DD-r²SCAN, HISS and r²SCAN"}, "the_hole's_capture_is": {"not inverted": "HSE06, DD-r²SCAN, HISS and r²SCAN"}, "range_of_λ_among_the_hybrids_as_percent_of_its_mean": 13}, "atoms_in_HSE06": {"orbital_that_takes_the_carrier": "By Löwdin's projections at x = 0.5 and one k-point, which can make like atoms differ, it has 59% on O8 (mostly p), 17% on O6 (mostly p) and 8% on O12 (mostly p), and 3% on the half of the atoms that is furthest from the defect.", "bonds_and_near_distances_that_change_most_Å_from_+2_to_+1": ["O10–Al1 1.979 → 2.310", "O8–Hf2 2.495 → 2.185", "O6–O8 2.39 → 2.65", "Hf1–O9 2.476 → 2.663", "Zr2–O8 2.314 → 2.128", "Zr2–O13 2.249 → 2.385", "Zr1–O2 2.462 → 2.339"], "columns": "atom | place at x = 0, in Å from the defect's middle | move to x = 1, in Å | moments at x = 0 and 1, in μB | Bader charges likewise", "nearest_atoms": ["Al1 | 1.58 1.27 -0.01 | -0.08 0.22 -0.14 | 0.01 0.01 | 2.59 2.59", "Si1 | -1.58 -1.27 0.01 | -0.01 0.02 -0.06 | 0.01 0.01 | 3.29 3.28", "O1 | -2.20 -2.56 -0.83 | -0.01 0.00 -0.02 | 0.01 0.01 | -1.56 -1.56", "O2 | -0.72 -0.36 -1.09 | -0.04 0.02 -0.07 | 0.39 0.21 | -1.29 -1.42", "O3 | -0.80 -2.02 1.31 | 0.02 0.05 -0.05 | 0.01 0.01 | -1.55 -1.55", "O4 | -2.60 -0.23 0.86 | 0.01 0.02 -0.02 | 0.00 0.00 | -1.55 -1.55", "O5 | 1.81 2.24 1.61 | -0.01 0.01 -0.06 | 0.04 0.08 | -1.43 -1.43", "O6 | 2.91 2.33 -0.87 | 0.10 0.01 -0.03 | 0.17 0.00 | -1.36 -1.46", "O7 | 0.09 0.44 0.85 | 0.04 0.11 0.01 | 0.54 0.68 | -1.08 -0.97", "O8 | 0.54 2.62 -0.93 | -0.14 0.17 -0.01 | 0.71 0.00 | -0.98 -1.49", "O9 | 2.15 0.07 -1.42 | -0.11 0.12 -0.03 | 0.00 0.00 | -1.46 -1.47", "O10 | 2.59 -0.05 1.05 | 0.02 -0.06 0.02 | 0.00 0.00 | -1.45 -1.39", "O11 | -3.19 0.13 -1.63 | -0.04 -0.02 0.01 | 0.01 0.01 | -1.32 -1.32", "Hf1 | 3.93 -1.10 -0.16 | 0.02 -0.01 0.03 | 0.01 0.01 | 2.79 2.78", "Zr1 | -1.74 1.23 -2.68 | 0.01 -0.02 0.06 | 0.01 0.00 | 2.76 2.76", "O12 | -2.11 2.27 -0.89 | -0.15 0.00 0.01 | 0.06 0.00 | -1.34 -1.36", "Zr2 | 0.98 3.93 -2.78 | -0.04 -0.06 0.10 | 0.00 0.00 | 2.75 2.75", "Hf2 | -1.39 3.98 -0.13 | 0.07 -0.08 -0.05 | 0.00 0.00 | 2.77 2.78", "O13 | 2.57 4.97 -4.00 | 0.02 0.03 0.00 | 0.00 0.00 | -1.37 -1.37"]}, "curves_in_HSE06": {"columns": "x | Q in u½Å | the cell's energy in eV above its own minimum, of Al_Hf–Si_Hf(+2) | of Al_Hf–Si_Hf(+1). Brackets mark a point that the curve leaves out, as one charge's electrons are changing their state there or before it, and a dash one that wasn't obtained.", "points": ["-1.26 | -4.26 | 2.655 | –", "-0.98 | -3.31 | 1.443 | –", "-0.68 | -2.30 | 0.634 | –", "-0.36 | -1.22 | 0.164 | (1.760)", "0.00 | 0.00 | 0.000 | 1.297", "0.25 | 0.84 | 0.068 | 0.747", "0.50 | 1.69 | 0.259 | 0.343", "0.75 | 2.53 | 0.545 | 0.089", "1.00 | 3.37 | (0.824) | 0.000", "1.32 | 4.44 | (1.012) | 0.160", "1.60 | 5.41 | – | 0.626", "1.88 | 6.35 | – | 1.430", "2.15 | 7.26 | – | 2.635"]}, "host_crystal": {"primitive_cell_Å": ["0.0000 5.0511 0.0000", "-0.0077 0.0000 5.0781", "5.2654 0.0000 -0.0080"], "supercell_matrix": [[-2, 1, -1], [1, -2, -1], [-1, -2, 1]], "nearest_image_Å": 12.5, "means_over_directions_in_r²SCAN": {"optical_permittivity": 4.88, "static_permittivity": 23.6, "mean_longitudinal_optical_phonon_meV": 83}, "masses_of_one_band_and_valley_in_HSE06": {"electron": {"density_of_states": 1.8, "harmonic_mean": 1.8}, "hole": {"density_of_states": 2.5, "harmonic_mean": 1.7}}}, "notes_on_the_results": {"notes_with_values_in_HSE06_unless_they_name_another_method": ["The search for starts, in HSE06 or r²SCAN, met a state well under its own lowest Al_Hf–Si_Hf(+2), at this charge or another, in which the host had rearranged further or another defect had formed. That state wasn't taken as a start.", "In the search for starts Al_Hf–Si_Hf(+2) had another spin within 0.1 eV, so its spin is undecided.", "The search for starts, in HSE06 or r²SCAN, met a state well under its own lowest Al_Hf–Si_Hf(+1), at this charge or another, in which the host had rearranged further or another defect had formed. That state wasn't taken as a start.", "In HISS and r²SCAN the carrier changes its orbital on the defect between the minima. The curves keep to one orbital, so barriers beyond that change are less sure.", "With no defect, this host traps two holes in HSE06 as an O–O bond, and this level is little deeper than that, if at all. "]}, "run_times": ["HSE06 relaxation and search for lower electronic states in our DFT code, 3 runs (144 atoms): 37 to 62 s each on one H100.", "HSE06 in our DFT code: both charges' relaxations, the points of both curves, and the searches for lower electronic states (144 atoms): 344 s on one H100.", "HSE06 relaxation of the perfect supercell, and band edges in the primitive cell, in our DFT code (144 atoms): 24 s on one H200.", "HSE06 electron–phonon couplings with the band edges in our DFT code (144 atoms): 183 s on one H100.", "DD-r²SCAN in our DFT code: both charges' relaxations, the points of both curves, and the searches for lower electronic states (144 atoms): 362 s on one H100.", "DD-r²SCAN relaxation of the perfect supercell, and band edges in the primitive cell, in our DFT code (144 atoms): 24 s on one H200.", "HISS in our DFT code: both charges' relaxations, the points of both curves, and the searches for lower electronic states (144 atoms): 465 s on one H100.", "HISS relaxation of the perfect supercell, and band edges in the primitive cell, in our DFT code (144 atoms): 34 s on one H200.", "r²SCAN in our DFT code: both charges' relaxations, the points of both curves, and the searches for lower electronic states (144 atoms): 1,511 s on 32 vCPUs (AMD EPYC 9755).", "r²SCAN relaxation of the perfect supercell, and band edges in the primitive cell, in our DFT code (144 atoms): 17 s on 32 vCPUs (AMD EPYC)."]}